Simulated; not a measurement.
{"formula": "CuCrF6", "space_group": "P-1", "property": "relaxed structure and formation energy", "method": {"name": "r²SCAN+U (U = 3 eV on Cu and 1 eV on Cr)", "program": "dft", "known_error": "On oxides, oxysalts and halides of mono- and divalent Cu in our tests, each left out of the fit of its elements' energies, it missed measured formation enthalpies by 0.02 eV per atom on average. Its competing phases and elements may have used one too. Put on one zero, their energies agreed within 0.13 meV per atom in nine of ten, but about one magnetic run in fifty ended in another state."}, "notes": ["A learned potential took the relaxation's first steps, and DFT finished it. No distortion of lower symmetry was looked for, except any that an order of spins or orbitals brings, so the crystal may be unstable against one.", "The hull is built from a list of measured and predicted phases of these elements, in the same method. Most of those were relaxed by a learned potential and then loosely by DFT, which in a few left the potential's cell as it was.", "The energies of the metals with a U, and of O₂, F₂ and Cl₂, each have a shift that is fitted to measured formation enthalpies.", "In our tests on fluorides of Cr and Co, the method favoured the metal's higher valence by about 0.2 eV per metal atom, which bears on the energy above the hull.", "A label such as F1 counts that element's sites, in the structure's order.", "The formation energy is relative to Cu's fitted energy, Cr's fitted energy and F₂'s fitted energy.", "Our list of phases has no other structure of this formula, so none was compared.", "In our tests on five chlorides and bromides, the gap in r²SCAN with a U was up to 1.5 eV too narrow. We have tested no fluoride, whose gap may be several eV too narrow.", "r²SCAN+U can choose the wrong magnetic order, or give one to a crystal that really has none.", "With a U, an order of the d orbitals can distort a crystal far more than it really does."], "caution": "Some of these results are doubtful; see the notes after them.", "values": {"formation_energy_eV_per_atom": -2.36, "energy_above_hull_meV_per_atom": 0, "band_gap_eV": 1.01, "gap_is_direct": false, "least_direct_gap_eV": 1.11, "density_g_per_cm3": 4.08, "volume_Å3_per_atom": 11.69, "magnetic_order": "ferrimagnetic", "kind_of_order_is_decided_in_this_method": true, "net_moment_μB_per_formula_unit": 1.0, "dimensions_of_bonding": 3, "is_polar": false, "nearest_neighbours_Å": {"Cr–F": 1.8, "Cu–F": 1.88}, "neighbours": {"Cu": "6 F (2 at 1.88, 2 at 2.03 and 2 at 2.14 Å) [CuF₆ octahedron, uneven bonds]", "Cr": "6 F (2 at 1.80, 2 at 1.81 and 2 at 1.88 Å) [CrF₆ octahedron]", "F1": "1 Cu at 1.88 Å and 1 Cr at 1.88 Å (Cu–F–Cr 139°)", "F2": "1 Cr at 1.80 Å and 1 Cu at 2.14 Å (Cr–F–Cu 140°)", "F3": "1 Cr at 1.81 Å and 1 Cu at 2.03 Å (Cr–F–Cu 141°)"}, "shortest_distances_of_other_pairs_Å": {"Cu–Cr": 3.52}, "lowest_mixture_of_other_formulas": [{"formula": "CrF4", "space_group": "C2/c", "share_of_atoms": 0.625, "formation_energy_eV_per_atom": -2.607, "structure_is_from": "the Materials Project"}, {"formula": "CuF2", "space_group": "P2_1/c", "share_of_atoms": 0.375, "formation_energy_eV_per_atom": -1.878, "structure_is_from": "the Materials Project"}], "energy_above_that_mixture_meV_per_atom": -27}, "structure": {"cell": {"a": 4.826, "b": 4.971, "c": 5.236, "alpha": 92.74, "beta": 115.69, "gamma": 119.04}, "sites": [["Cu", "1a", 0, 0, 0], ["Cr", "1g", 0, 0.5, 0.5], ["F", "2i", 0.1325, 0.8811, 0.7472], ["F", "2i", 0.1349, 0.7237, 0.2696], ["F", "2i", 0.4694, 0.6053, 0.7346]], "relaxed_in": "r²SCAN+U (U = 3 eV on Cu and 1 eV on Cr)", "before_relaxation": {"source": "a calculated one, made by putting other elements into a structure from the Materials Project or the Crystallography Open Database and relaxing it with the learned potential PET-OMat", "space_group": "R-3", "cell": {"a": 5.003, "c": 13.352}, "sites": [["Cu", "3a", 0, 0, 0], ["Cr", "3b", 0, 0, 0.5], ["F", "18f", 0.0056, 0.3725, 0.2489]]}}, "notes_on_the_results": {"notes": ["The crystal's relaxation began in space group R-3 with 8 atoms in the primitive cell, and didn't keep that symmetry.", "The relaxed crystal is itself among the listed phases, one built by analogy with a form of CuMoF₆.", "Occupations of the d shells' natural orbitals, out of 1 for each spin, with U = 1 eV on Cr and 3 eV on Cu: Cu, majority 1.00, 0.99 × 4 and minority 1.00, 0.99 × 2, 0.98, 0.19; Cr, majority 0.96 × 2, 0.36, 0.30, 0.29 and minority 0.29, 0.26, 0.19, 0.14 × 2.", "The electrons with a U may settle in several states, and this is the lowest that a search found in this cell. The orbitals with a U have less symmetry than the starting structure, and the atoms were free to follow.", "The band gap is indirect, from the zone-boundary point k = (−0.5, 0.5, 0.5) to the zone-boundary point k = (0.5, 0, −0.5). Both edges of the gap belong to the majority spin. The least direct gap within one spin lies at the zone-boundary point k = (−0.5, 0.5, 0.5). Here k is in the reciprocal axes of the conventional cell."]}, "run_times": {"relaxation_and_ground_state": ["r²SCAN+U single point, 4 runs (8 atoms, 100 k-points, spin-polarised): 9 s to 2.2 min each on 4 vCPUs, summing to 5.1 min.", "r²SCAN+U search for the lowest filling of the orbitals, 3 runs (8 atoms, 3×3×3 k-mesh, spin-polarised, light settings): 17 s to 1.8 min each on 4 vCPUs, summing to 3.2 min.", "r²SCAN+U single point, 16 runs (8 atoms): from 5 s (120 k-points, light settings) to 1.9 min (100 k-points, spin-polarised) on 4 vCPUs, summing to 5.9 min.", "r²SCAN+U single point, 12 runs (spin-polarised): from 8 s (16 atoms, 60 k-points, light settings) to 33 s (8 atoms, 448 k-points) on 16 vCPUs, summing to 2.7 min.", "r²SCAN+U relaxation (8 atoms, 6×6×6 k-mesh, spin-polarised, 10 steps): 6 s on one H100 GPU.", "r²SCAN+U relaxation, 2 runs (spin-polarised): 18 s (8 atoms, 6×6×6 k-mesh, 11 steps) and 97 s (16 atoms, 224 k-points, 8 steps) on 16 vCPUs.", "r²SCAN+U relaxation (8 atoms, 448 k-points, spin-polarised, 9 steps): 80 s on 4 vCPUs (AMD EPYC 9R45).", "r²SCAN+U single point with band energies, 3 runs (8 atoms, 448 k-points, spin-polarised): from 23 s (bands at 45 k-points) to 2.5 min (bands at 374 k-points) on 4 vCPUs, summing to 3.6 min.", "Together these used 2.5 vCPU-hours and 6 s of an H100."]}}